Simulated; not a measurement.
{"material": "amorphous SiO₂/largely crystalline HfO₂ with an oxide layer of 75% B and 25% Lu", "family": "dipole layers between amorphous silica and largely crystalline hafnia", "design": {"dopant": "Lu", "codopant": "B", "share": 75}, "added_cations_1e14_per_cm2": {"B": 5.44, "Lu": 1.81}, "method": "Learned potentials made this structure. NEP89 quenched the two films, and PET-MAD relaxed them, and then, with every mass set to 25 u, melted the middle of the stack at 5000 K, held it at 3200 K for 4.5 ps, cooled it to 1400 K in 9 ps and then to 100 K, and relaxed it. r²SCAN at 500 eV (PAW, Γ point, dipole correction) then relaxed it for up to 12 steps, towards 0.12 eV/Å. Atoms tagged 0 stayed where the potentials put them, and those tagged 2 moved as one body. The undoped stacks' and crystalline oxides' values were calculated beforehand in the DFT code, with the same PAW files. A threshold shift is the vacuum step of a blank, which is the same stack with a layer of HfO₂, less this stack's.", "check_against_measurements": "This method missed its check: for six elements, differences between mean shifts were 0.32 V off, where 0.25 was allowed and predicting no change gives 0.44. That supports a large change's direction, and not its size. The other quantities are unchecked. No measured shift was compared for B. No measured shift was compared for Lu.", "limits": "There is no silicon channel, gate metal or fixed charge, and the layer was put at the interface by hand. The potentials have no explicit long-range electrostatics. PET-MAD's energies favour large dipoles more than r²SCAN's do, so it probably exaggerates differences between layers. The slab's free faces can set its gap. The melt's height is fixed by an assumed volume for each oxide, which the added thickness mostly repeats.", "note": "This is one small glass. Its step scatters from glass to glass by 0.6 to 1.2 V, depending on the layer, so only the mean of many is a prediction. A state's shares are as the DFT code divides it among the atoms, and another division would give other shares.", "zero_of_the_shifts": "The blank only adds HfO₂ to HfO₂, which should shift nothing, yet its vacuum step lies 0.26 ± 0.05 V from that of the stack with no layer, for an unknown cause. So the zero of these shifts is unsure by about that much, and those from the blank were mostly more negative than the measured ones. This layer's mean shift is negative from the blank and positive from the stack with no layer, so the calculation doesn't show which way it moves a threshold.", "threshold_shift_of_all_cells_V": {"mean": -0.133, "standard_error": 0.079, "cells": 128, "mean_from_the_stack_with_no_layer": 0.132}, "r2SCAN": {"vacuum_step_hafnia_less_silica_eV": -2.75, "slab_gap_eV": 3.025, "highest_filled_state_shares": {"O": 0.92, "Si": 0.04, "Hf": 0.0, "Lu": 0.04, "B": 0.0}, "lowest_empty_state_shares": {"O": 0.4, "Si": 0.0, "Hf": 0.6, "Lu": 0.0, "B": 0.0}, "threshold_shift_V": 1.07, "largest_force_left_eV_per_angstrom": 0.119, "dopants": {"B": {"effective_coordination_number": 2.96, "oxygen_bond_angstrom": 1.369, "share_of_its_oxygens_on_Si": 0.56, "share_of_its_oxygens_on_Hf": 0.31}, "Lu": {"effective_coordination_number": 5.19, "oxygen_bond_angstrom": 2.204, "share_of_its_oxygens_on_Si": 0.55, "share_of_its_oxygens_on_Hf": 0.45}}, "Si_O_Si_bridges": 40, "oxygens_on_one_Si": 16, "O_O_bonds": 0}, "structure_from_the_learned_potentials": {"cell_angstrom": [10.5, 10.5, 29.0], "elements": "O O Si O O Si O Si Si O O O Si O O O O O O O O O O Si O O O O O Si Si O Si Si O O O O Si O O O O Si Si O Si Si Si O O Si Si O Si O O O Si O O O Si O Si O O Si O O O Si O O Hf O O O Hf O Hf O O O O O O Hf O O Hf O O O O O Hf O Hf O Hf O Hf O Hf Hf O Hf Hf Hf O Hf O O Hf O O Hf O Hf O Hf O O O O O O O O Hf Hf O Hf O O O O Hf O Hf O O O O Lu Lu O O O O O B O B O O O B B B O O B", "tags": "10111001000001111011110001100110010111100010001010000010110100100001101012122121121112211211112112221122221222212121212211221221111211122221121211111111111111111111", "positions_angstrom": [[5.865, 4.856, 12.49], [4.267, 9.809, 8.905], [2.299, 0.87, 12.153], [0.434, 7.882, 15.875], [0.206, 8.95, 12.31], [1.011, 0.326, 6.858], [6.202, 9.382, 6.984], [8.38, 7.27, 14.628], [4.406, 6.244, 7.326], [1.91, 1.123, 5.756], [3.037, 5.492, 7.717], [6.726, 3.792, 5.297], [10.164, 8.204, 6.745], [1.115, 6.455, 10.029], [9.354, 0.552, 13.146], [2.208, 10.001, 13.111], [9.107, 3.955, 11.187], [7.624, 4.59, 7.715], [2.89, 8.5, 10.467], [6.814, 7.01, 11.22], [1.151, 4.648, 12.029], [2.47, 0.515, 10.586], [8.337, 10.475, 7.975], [10.288, 6.881, 9.286], [7.386, 8.302, 9.023], [1.964, 4.013, 9.494], [8.225, 9.282, 11.44], [5.408, 3.419, 7.578], [9.9, 5.67, 8.28], [3.31, 7.352, 11.617], [6.621, 3.457, 13.01], [10.489, 1.35, 7.563], [3.357, 1.663, 6.283], [1.826, 5.134, 10.688], [8.288, 2.269, 6.643], [2.144, 7.666, 12.751], [3.273, 5.858, 11.018], [3.865, 4.898, 16.228], [7.87, 7.969, 10.523], [9.252, 4.658, 5.793], [2.946, 2.609, 7.564], [0.332, 9.541, 6.132], [4.7, 7.346, 12.497], [2.288, 4.052, 7.892], [7.985, 3.82, 6.325], [8.599, 2.178, 9.279], [7.966, 3.056, 10.554], [4.647, 9.438, 7.364], [2.774, 9.859, 9.494], [0.233, 6.815, 6.11], [1.908, 10.267, 8.082], [6.268, 4.406, 8.568], [8.918, 1.454, 7.881], [4.84, 5.424, 5.96], [2.87, 6.149, 16.208], [10.433, 8.205, 8.359], [5.571, 2.436, 18.05], [6.652, 3.869, 9.98], [7.622, 9.087, 7.638], [9.22, 7.108, 10.451], [4.16, 0.255, 6.511], [5.475, 5.844, 8.535], [9.224, 9.506, 12.695], [4.175, 7.852, 7.117], [10.364, 5.351, 6.748], [8.543, 8.26, 6.585], [1.026, 4.237, 6.891], [6.083, 6.449, 12.544], [7.069, 6.753, 13.84], [4.233, 2.712, 5.367], [7.12, 2.399, 11.82], [5.255, 3.833, 5.982], [5.59, 4.179, 20.009], [6.682, 0.739, 23.643], [6.984, 2.463, 19.54], [6.686, 4.238, 23.653], [1.431, 0.737, 23.644], [5.603, 0.726, 19.981], [2.727, 9.479, 23.274], [0.85, 1.562, 12.31], [6.786, 5.974, 19.619], [9.453, 2.487, 21.884], [0.347, 0.639, 20.014], [10.328, 2.451, 14.188], [3.601, 0.471, 16.178], [9.124, 7.739, 23.696], [6.731, 5.985, 21.691], [4.383, 4.135, 18.04], [5.372, 6.004, 18.148], [6.727, 9.488, 21.686], [1.419, 6.078, 19.533], [0.5, 9.519, 17.861], [3.034, 9.41, 18.077], [5.588, 7.768, 20.057], [6.732, 2.495, 21.689], [8.384, 2.406, 18.059], [9.687, 4.027, 18.101], [1.479, 5.983, 21.691], [2.729, 2.482, 23.277], [6.683, 7.74, 23.645], [7.044, 9.467, 19.485], [3.203, 2.417, 17.342], [7.979, 9.485, 23.27], [4.199, 9.481, 21.884], [0.065, 0.736, 22.17], [7.98, 2.485, 23.274], [9.973, 1.186, 16.196], [7.98, 5.986, 23.276], [2.728, 5.98, 23.279], [0.064, 7.736, 22.17], [3.873, 7.733, 23.701], [4.377, 0.66, 18.272], [3.877, 4.231, 23.703], [8.408, 9.636, 17.895], [5.314, 7.733, 22.173], [8.292, 7.291, 16.233], [4.202, 5.983, 21.891], [9.596, 0.769, 18.231], [1.431, 7.732, 23.646], [0.068, 4.236, 22.174], [2.874, 4.201, 19.363], [1.64, 9.462, 19.608], [9.124, 0.733, 23.695], [9.451, 9.487, 21.878], [5.54, 9.434, 18.094], [3.872, 0.728, 23.697], [1.482, 2.492, 21.69], [2.856, 7.685, 19.902], [0.362, 4.273, 20.024], [0.31, 7.811, 19.954], [4.239, 7.748, 18.437], [5.318, 4.235, 22.178], [3.477, 7.669, 16.059], [1.773, 2.528, 19.65], [0.475, 2.463, 18.221], [4.204, 2.485, 21.89], [1.478, 9.484, 21.687], [9.127, 4.234, 23.697], [5.313, 0.733, 22.171], [2.905, 0.841, 19.638], [9.503, 7.907, 17.698], [1.435, 4.235, 23.652], [8.036, 7.531, 19.188], [9.452, 5.986, 21.887], [8.109, 0.702, 19.812], [2.12, 9.321, 16.159], [9.848, 4.375, 13.083], [3.298, 2.451, 14.895], [3.556, 1.75, 12.641], [5.396, 2.703, 13.831], [8.707, 8.726, 14.005], [2.556, 6.329, 17.842], [1.502, 8.859, 12.698], [10.366, 5.999, 18.085], [0.453, 6.712, 15.158], [1.546, 5.888, 15.255], [9.831, 6.352, 14.362], [7.895, 3.899, 13.843], [3.343, 1.823, 16.083], [10.35, 1.457, 13.226], [9.992, 2.393, 15.589], [8.062, 4.475, 19.307], [9.847, 3.644, 16.128], [4.11, 2.305, 13.771]]}, "structure_after_r2SCAN": {"cell_angstrom": [10.5, 10.5, 29.0], "elements": "O O Si O O Si O Si Si O O O Si O O O O O O O O O O Si O O O O O Si Si O Si Si O O O O Si O O O O Si Si O Si Si Si O O Si Si O Si O O O Si O O O Si O Si O O Si O O O Si O O Hf O O O Hf O Hf O O O O O O Hf O O Hf O O O O O Hf O Hf O Hf O Hf O Hf Hf O Hf Hf Hf O Hf O O Hf O O Hf O Hf O Hf O O O O O O O O Hf Hf O Hf O O O O Hf O Hf O O O O Lu Lu O O O O O B O B O O O B B B O O B", "tags": "10111001000001111011110001100110010111100010001010000010110100100001101012122121121112211211112112221122221222212121212211221221111211122221121211111111111111111111", "positions_angstrom": [[5.714, 4.868, 12.409], [4.267, 9.809, 8.905], [2.145, 0.892, 12.033], [0.261, 8.167, 15.522], [-0.002, 8.937, 12.408], [1.011, 0.326, 6.858], [6.202, 9.382, 6.984], [8.137, 7.404, 14.533], [4.406, 6.244, 7.326], [1.91, 1.123, 5.756], [3.037, 5.492, 7.717], [6.726, 3.792, 5.297], [10.164, 8.204, 6.745], [1.094, 6.429, 10.043], [9.155, 0.652, 12.942], [1.974, 10.09, 13.133], [9.014, 3.998, 11.134], [7.624, 4.59, 7.715], [2.815, 8.416, 10.306], [6.792, 6.918, 11.158], [1.08, 4.606, 12.016], [2.477, 0.417, 10.557], [8.337, 10.475, 7.975], [10.288, 6.881, 9.286], [7.386, 8.302, 9.023], [1.938, 3.987, 9.488], [8.077, 9.264, 11.397], [5.408, 3.419, 7.578], [9.9, 5.67, 8.28], [3.211, 7.356, 11.506], [6.494, 3.481, 12.924], [10.489, 1.35, 7.563], [3.357, 1.663, 6.283], [1.772, 5.087, 10.683], [8.288, 2.269, 6.643], [2.038, 7.765, 12.607], [3.206, 5.815, 11.046], [3.79, 5.241, 15.69], [7.831, 7.924, 10.501], [9.252, 4.658, 5.793], [2.946, 2.609, 7.564], [0.332, 9.541, 6.132], [4.612, 7.414, 12.36], [2.288, 4.052, 7.892], [7.985, 3.82, 6.325], [8.599, 2.178, 9.279], [7.913, 3.04, 10.524], [4.647, 9.438, 7.364], [2.761, 9.812, 9.429], [0.233, 6.815, 6.11], [1.908, 10.267, 8.082], [6.268, 4.406, 8.568], [8.918, 1.454, 7.881], [4.84, 5.424, 5.96], [2.758, 6.458, 15.688], [10.433, 8.205, 8.359], [5.344, 2.786, 17.505], [6.599, 3.845, 9.975], [7.622, 9.087, 7.638], [9.221, 7.123, 10.46], [4.16, 0.255, 6.511], [5.475, 5.844, 8.535], [9.012, 9.576, 12.661], [4.175, 7.852, 7.117], [10.364, 5.351, 6.748], [8.543, 8.26, 6.585], [1.026, 4.237, 6.891], [5.946, 6.456, 12.443], [6.853, 6.818, 13.776], [4.233, 2.712, 5.367], [7.062, 2.393, 11.793], [5.255, 3.833, 5.982], [5.433, 4.528, 19.458], [6.523, 1.065, 23.086], [6.798, 2.816, 18.965], [6.526, 4.564, 23.096], [1.272, 1.063, 23.087], [5.433, 1.063, 19.441], [2.567, 9.805, 22.718], [0.649, 1.467, 11.935], [6.666, 6.33, 19.067], [9.293, 2.813, 21.327], [0.19, 0.961, 19.493], [10.25, 2.577, 13.753], [3.265, 0.946, 15.77], [8.964, 8.065, 23.139], [6.571, 6.311, 21.134], [4.205, 4.536, 17.555], [5.262, 6.361, 17.607], [6.568, 9.815, 21.129], [1.328, 6.342, 18.999], [0.368, 9.885, 17.371], [2.907, 9.731, 17.536], [5.422, 8.111, 19.505], [6.572, 2.821, 21.132], [8.208, 2.729, 17.509], [9.531, 4.337, 17.557], [1.32, 6.309, 21.134], [2.57, 2.809, 22.72], [6.524, 8.066, 23.088], [6.881, 9.799, 18.96], [2.883, 2.866, 17.012], [7.819, 9.811, 22.713], [4.04, 9.807, 21.327], [-0.094, 1.063, 21.613], [7.82, 2.811, 22.717], [9.84, 1.416, 15.755], [7.82, 6.312, 22.72], [2.568, 6.306, 22.722], [-0.095, 8.062, 21.614], [3.713, 8.059, 23.144], [4.208, 0.977, 17.759], [3.718, 4.557, 23.146], [8.281, 9.908, 17.433], [5.154, 8.059, 21.617], [8.109, 7.347, 16.133], [4.042, 6.309, 21.334], [9.426, 1.078, 17.758], [1.271, 8.058, 23.09], [-0.091, 4.562, 21.617], [2.723, 4.589, 18.962], [1.523, 9.8, 19.067], [8.964, 1.059, 23.138], [9.291, 9.813, 21.321], [5.397, 9.786, 17.542], [3.712, 1.054, 23.14], [1.322, 2.819, 21.133], [2.703, 8.008, 19.352], [0.196, 4.565, 19.483], [0.15, 8.133, 19.37], [4.098, 8.082, 17.884], [5.159, 4.561, 21.621], [3.291, 7.998, 15.548], [1.64, 2.864, 19.08], [0.278, 2.769, 17.722], [4.044, 2.811, 21.333], [1.318, 9.81, 21.13], [8.968, 4.56, 23.14], [5.154, 1.059, 21.614], [2.745, 1.139, 19.132], [9.446, 8.214, 17.404], [1.275, 4.562, 23.095], [7.926, 7.899, 18.863], [9.292, 6.312, 21.33], [7.919, 1.054, 19.285], [1.921, 9.672, 15.609], [9.697, 4.576, 12.988], [3.031, 2.959, 14.578], [3.341, 1.818, 12.533], [5.223, 2.728, 13.676], [8.397, 8.91, 13.993], [2.518, 6.567, 17.344], [1.32, 8.904, 12.656], [10.305, 6.265, 17.58], [0.252, 6.969, 14.864], [1.35, 6.153, 14.894], [9.597, 6.57, 14.16], [7.738, 3.952, 13.785], [3.006, 2.298, 15.739], [10.167, 1.534, 12.861], [9.893, 2.6, 15.128], [7.896, 4.804, 18.748], [9.81, 3.887, 15.595], [3.897, 2.521, 13.567]]}, "run_times": ["melt and quench of 2 cells with the learned potential PET-MAD, 64 runs (164 atoms): 1,990 to 3,538 s each on 4 vCPUs (AMD EPYC, Intel Xeon).", "r²SCAN relaxation, 128 runs (164 atoms): 103 to 1,039 s each on 16 vCPUs (AMD EPYC, Intel Xeon).", "HSE06 single point, 4 runs (164 atoms): 439 to 869 s each on 16 vCPUs (AMD EPYC, Intel Xeon)."]}